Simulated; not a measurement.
{"formula": "Cr2VMoO6", "space_group": "R3", "property": "band gap and magnetic moments under pressure", "method": {"name": "r²SCAN+U (U = 1 eV on Cr, 1 eV on V and 2.7 eV on Mo), from cells of slightly less and more volume with the shape and atoms relaxed, at 0 K", "program": "our DFT code", "known_error": "In our tests of r²SCAN on nine mostly stiff crystals without moments, the gap's dE/d ln V was on average 1.0 eV from the measured one and its dE/dP 7 meV per GPa, though a soft crystal's error per GPa can be many times that, and those tests say nothing of a magnet's slopes."}, "notes": ["The remaining notes are on the crystal's structure and ground state.", "In r²SCAN+U, our DFT code puts Mo₂O₃, of which our lists have no measured sample, 0.2 eV per Mo below a mixture of Mo and MoO₂, with the metal at its fitted energy. VASP, whose U acts on other orbitals, puts it 0.1 eV above. So the energy of a reaction in which trivalent Mo changes its valence is unsure by a few tenths of an eV per Mo, which can bear on the energy above the hull.", "The gap in r²SCAN+U may be too narrow, but a U on Mo or W can also open a gap in a crystal that is really a metal.", "r²SCAN+U can choose the wrong magnetic order, or give one to a crystal that really has none."], "structure": {"cell": {"a": 5.077, "c": 13.95}, "sites": [["Cr", "3a", 0, 0, 0], ["Cr", "3a", 0, 0, 0.4994], ["V", "3a", 0, 0, 0.697], ["Mo", "3a", 0, 0, 0.1957], ["O", "9b", 0.0118, 0.3196, 0.0939], ["O", "9b", 0.0214, 0.7128, 0.598]], "relaxed_in": "r²SCAN+U (U = 1 eV on Cr, 1 eV on V and 2.7 eV on Mo)", "starting_structure": "a calculated one from the Alexandria database"}, "values": {"gap_slope_with_pressure_meV_per_GPa": -6.1, "gap_slope_with_log_volume_eV": 1.36, "least_direct_gap_slope_with_log_volume_eV": 1.32, "log_moment_slope_with_log_volume": 0.34, "hydrostatic_bulk_modulus_GPa": 221}, "ground_state": {"method": "r²SCAN+U", "program": "our DFT code", "energy_above_hull_meV_per_atom": 22, "band_gap_eV": 1.38, "magnetic_order": "ferrimagnetic"}, "notes_on_the_results": {"notes": ["With 2% less and more volume (steps of 0.02 in ln V), and the shape and atoms relaxed, in the same magnetic order, the pressure changes by +4.61 and −4.23 GPa, which is a bulk modulus of 221 GPa. Each 1% of volume changes a by 0.33% and c by 0.34%.", "The r²SCAN+U gap changes by −28 meV when squeezed and by +26 meV when stretched, so dE/d ln V is 1.36 eV and dE/dP is −6.1 meV per GPa.", "The least direct gap changes by −27 meV when squeezed and by +26 meV when stretched, so its dE/d ln V is 1.32 eV and its dE/dP is −6.0 meV per GPa.", "The integral of the spin density's size, which is 1.07 μB per atom, changes by −0.69% when squeezed and by +0.68% when stretched, so d ln m/d ln V is 0.34. The net moment doesn't change."]}, "run_times": {"this_property": ["Our DFT code, r²SCAN+U relaxation in a fixed cell, 5 runs (10 atoms, 432 k-points, spin-polarised): from 12 s (2 steps) to 36 s (5 steps) on 16 vCPUs, summing to 1.9 min.", "Our DFT code, r²SCAN+U single point with band energies, 3 runs (10 atoms, 432 k-points, spin-polarised): from 9 s (bands at 47 k-points) to 15 s (bands at 43 k-points) on 16 vCPUs (AMD EPYC), summing to 35 s.", "Together these used 39 vCPU-minutes."]}}